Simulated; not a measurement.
{"formula": "Cs2SnBr2Cl2", "space_group": "I4/mmm", "property": "orbital make-up of the electronic states", "method": {"name": "r²SCAN+rVV10, with Löwdin's projections of the states", "program": "our DFT code", "known_error": "In our tests on 61 crystals, our DFT code and VASP agreed within 0.05 eV on a centre and 1 point on a share nine times in ten, but another choice of orbitals often changes a share by 10 to 60% of itself, and typically moves a centre by 0.1 eV, or by 0.3 for an early metal's d and 0.7 for a metal's p."}, "notes": ["Our DFT code projects the states on free atoms' orbitals, made orthogonal by Löwdin's method, and our own script averages over energy, so counts and shares are approximate.", "A shell's centre is the mean energy of the middle 80% of its filled states, over all its element's atoms, and its marks are the means around their 10% and 90% points. Its count includes its share of the bonds, so a formally empty shell has one too.", "Energies are from the valence-band top, and states are counted down to −17 eV. A shell may have gaps between its marks, so its centre is a mean and needn't be a level. Weight in a distant band can pull a mark far out, and the centre too.", "The shares of the highest filled and the lowest empty state are means over any states that are degenerate with them. Those within 0.3 eV can differ, since a flatter band nearby can outweigh that state.", "The rest of the states lies in shells that aren't named, such as most elements' outer s, or in no orbital, as between the atoms. Most metals' empty p shells aren't projected on, so their neighbours' counts and shares take in part of that weight.", "The empty d shell of Cs isn't projected on, so the other atoms' shares take in part of that weight.", "These states are calculated without spin–orbit coupling, which would split Br 4p, Cs 5p and Sn 5p.", "The remaining notes are on the crystal's structure and ground state.", "The gap of a halide in r²SCAN+rVV10 is typically 25 to 35% too narrow, by our tests.", "With spin–orbit coupling a gap in r²SCAN+rVV10 is usually too narrow, so it needn't be nearer the real one than the gap without."], "values": {"filled_shells": {"Cs 5p": {"electrons_per_atom": 6.0, "centre_eV": -8.74, "lower_mark_eV": -8.8, "upper_mark_eV": -8.7}, "Sn 5s": {"electrons_per_atom": 1.9, "centre_eV": -5.69, "lower_mark_eV": -9.4, "upper_mark_eV": -1.0}, "Sn 5p": {"electrons_per_atom": 1.5, "centre_eV": null, "lower_mark_eV": null, "upper_mark_eV": -2.8}, "Br 4p": {"electrons_per_atom": 5.6, "centre_eV": -2.81, "lower_mark_eV": -3.8, "upper_mark_eV": -2.2}, "Cl 3p": {"electrons_per_atom": 5.6, "centre_eV": -4.07, "lower_mark_eV": -6.1, "upper_mark_eV": -3.1}}, "shares_within_0.3_eV_of_the_valence_band_top_percent": {"Sn 5s": 39, "Cl 3p": 35, "Br 4p": 18, "Sn 5p": 5, "the rest": 3}, "shares_within_0.3_eV_of_the_conduction_band_bottom_percent": {"Sn 5p": 79, "Br 4p": 3, "Cl 3p": 2, "Sn 5s": 1, "the rest": 16}, "shares_of_the_highest_filled_state_percent": {"Sn 5s": 42, "Cl 3p": 40, "Br 4p": 16, "the rest": 2}, "shares_of_the_lowest_empty_state_percent": {"Sn 5p": 80, "Br 4p": 2, "the rest": 18}}, "structure": {"cell": {"a": 5.502, "c": 17.894}, "sites": [["Cs", "4e", 0, 0, 0.3637], ["Sn", "2a", 0, 0, 0], ["Br", "4e", 0, 0, 0.165], ["Cl", "4c", 0, 0.5, 0]], "relaxed_in": "r²SCAN+rVV10", "starting_structure": "a calculated one, made by putting other elements into a structure from the Materials Project or the Crystallography Open Database and relaxing it with the learned potential PET-OMat"}, "ground_state": {"method": "r²SCAN+rVV10", "program": "our DFT code", "energy_above_hull_meV_per_atom": 7, "magnetic_order": "none"}, "notes_on_the_results": {"notes": ["Part of Sn 5p lies far down, among the s bands, which pull its lower mark down to −16.1 eV, and can pull its centre too, which comes out at −6.31 eV, so neither is given as a value.", "The highest energy at which Cs 5p holds most of the states is −8.65 eV, and the next band begins 0.05 eV above that."]}, "run_times": {"this_property": ["Our DFT code, r²SCAN+rVV10 single point with density of states (7 atoms, 5×5×5 k-mesh, 11×11×11 k-mesh for the density of states): 16 s on 16 vCPUs (Intel Xeon)."]}}